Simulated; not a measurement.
{"formula": "CoIrZnGe", "space_group": "F-43m", "property": "Bader charges", "method": {"name": "r²SCAN, with Bader's analysis of the density", "program": "our DFT code", "known_error": "In our tests on over 100 crystals, our DFT code's and VASP's mean charges of an element differed by 0.01 e in the median, and by about 0.3 e at most, in perchlorates, where our DFT code's match a calculation with all the electrons."}, "notes": ["A Bader charge is not an oxidation state: in a salt it's usually smaller, and in an alloy it also counts how the atoms share the space.", "Our own script averages the atoms' charges, and gives any maximum of the density on a bond between two like atoms of a non-metal or metalloid to those atoms.", "Electrons between the atoms, as in an electride, count as an atom's unless the density has a maximum there.", "The values leave out spin–orbit coupling.", "The remaining notes are on the crystal's structure and ground state.", "r²SCAN puts the magnetic metals Cr, Fe and Co too low in energy beside many of their compounds, so one that has been made can seem unstable, most of all where that element is among its competing phases.", "r²SCAN can give a metal moments that are too large, or that the real one lacks, and can choose the wrong order."], "values": {"mean_charges_e": {"Co": 0.17, "Ir": -1.09, "Zn": 0.52, "Ge": 0.4}, "mean_basin_volumes_Å3": {"Co": 11.1, "Ir": 18.5, "Zn": 10.0, "Ge": 12.4}}, "structure": {"cell": {"a": 5.92}, "sites": [["Co", "4a", 0, 0, 0], ["Ir", "4b", 0.5, 0.5, 0.5], ["Zn", "4c", 0.25, 0.25, 0.25], ["Ge", "4d", 0.75, 0.75, 0.75]], "relaxed_in": "r²SCAN", "starting_structure": "a calculated one from the Open Quantum Materials Database"}, "ground_state": {"method": "r²SCAN", "program": "our DFT code", "energy_above_hull_meV_per_atom": 96, "magnetic_order": "antiferromagnetic"}, "run_times": {"this_property": ["Our DFT code, r²SCAN single point with Bader charges (8 atoms, 2,048 k-points, spin-polarised): 90 s on 16 vCPUs (AMD EPYC)."]}}